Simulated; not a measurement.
{"formula": "KCuCrCl6", "space_group": "C2", "property": "magnetic ground state among collinear orders", "method": {"name": "r²SCAN+U+rVV10 (U = 1 eV on Cr)", "program": "dft", "known_error": "On oxides and halides with a U in our tests, it told rightly whether a magnet has a net moment or is an antiferromagnet in 158 of 184, missed measured ordered moments by 0.3 μB on average, and gave an order to 10 of 11 that really have none. Its competing phases and elements may have used any of our builds. Put on one zero, their energies agreed within 0.13 meV per atom in nine of ten, but about one magnetic run in fifty ended in another state."}, "notes": ["The moments are spins alone, and a site's is that within a sphere whose radius is about 0.4 of its atom's shortest bond.", "A label such as Cl1 counts that element's sites, in the structure's order.", "r²SCAN binds monovalent Cu in halides too weakly against divalent Cu and the metal, by 0.3 to 0.5 eV for each Cu atom in our tests against measurement. So it makes the real CuCl, CuBr and CuI unstable, and halides with less Cu too stable."], "caution": "Some of these results are doubtful; see the notes after them.", "values": {"magnetic_order": "antiferromagnetic", "kind_of_order_is_decided_in_this_method": true, "net_moment_μB_per_formula_unit": 0.0, "site_moments_μB": {"Cu": [0.59, -0.59], "Cr": [2.7, -2.7], "Cl1": [0.07, -0.07], "Cl3": [0.09, -0.09]}, "list_of_orders": [{"order": "the ground state's order (spins opposed in none of the Cr–Cu pairs at 3.50 Å, all at 3.63 Å and all of the Cu–Cu pairs at 6.80 Å)", "energy_meV_per_magnetic_atom": -11.6}, {"order": "spins opposed in none of the Cr–Cu pairs at 3.50 Å, all at 3.63 Å and none of the Cu–Cu pairs at 6.80 Å", "energy_meV_per_magnetic_atom": -11.6}, {"order": "spins opposed in all of the Cr–Cu pairs at 3.50 Å, all at 3.63 Å and all of the Cu–Cu pairs at 6.80 Å", "energy_meV_per_magnetic_atom": -10.2}, {"order": "Cr opposed to Cu (spins opposed in all of the Cr–Cu pairs at 3.50 Å, all at 3.63 Å and none of the Cu–Cu pairs at 6.80 Å)", "energy_meV_per_magnetic_atom": -10.2}, {"order": "parallel spins", "energy_meV_per_magnetic_atom": 0}]}, "structure": {"cell": {"a": 6.402, "b": 10.39, "c": 6.821, "beta": 93.04}, "sites": [["K", "2a", 0, 0, 0], ["Cu", "2b", 0, 0.3162, 0.5], ["Cr", "2b", 0, 0.6531, 0.5], ["Cl", "4c", 0.1258, 0.4798, 0.7019], ["Cl", "4c", 0.1621, 0.7965, 0.7182], ["Cl", "4c", 0.1906, 0.1619, 0.6769]], "relaxed_in": "r²SCAN+U+rVV10 (U = 1 eV on Cr)", "starting_structure": "a calculated one from the Alexandria database"}, "ground_state": {"method": "r²SCAN+U+rVV10", "program": "dft", "energy_above_hull_meV_per_atom": 36}, "notes_on_the_results": {"notes": ["By their coarse meshes of k-points, the list's energies can be several meV off.", "The crystal's relaxation began in space group P312 with 9 atoms in the primitive cell, and didn't keep that symmetry.", "Spins are parallel out to 3.50 Å, and opposed in all of the Cr–Cu pairs at 3.62 Å.", "This is the lowest state found from 15 collinear starts. The list's distances and energies, per Cu or Cr atom, are from rougher runs with fewer k-points, on the structure relaxed from parallel spins. With the two compared states relaxed and with the full k-points, this state lies 12.1 meV per Cu or Cr atom below parallel spins. The list leaves out further states, from −5.8 up.", "A run that starts from free atoms' orbitals, with high parallel spins, ends instead in a metal. That lies 4 meV per atom above the lowest state that a search of the orbitals finds, with both on a starting guess that a learned potential had relaxed and DFT hadn't.", "The crystal has moments on Cu, which has no U, and in our tests on such compounds the gap in r²SCAN+U+rVV10 was typically a third of HSE06's."]}}